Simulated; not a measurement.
{"formula": "HfO2", "space_group": "P4_2/nmc", "property": "shifts of the vibrations at Γ with pressure", "method": {"name": "harmonic modes at Γ, from force constants by perturbation theory in r²SCAN, in cells with 2% less and more volume, with the shape and atoms relaxed", "program": "The DFT code, with our own scripts for the modes and their slopes", "known_error": "In our tests on 14 insulators without moments, half of 62 measured slopes, all under 10 cm⁻¹ per GPa, were met within 0.4, and nine in ten within 1.1."}, "notes": ["A Grüneisen parameter is −d ln ν/d ln V, and a slope is that times the frequency over the bulk modulus, both at zero pressure and 0 K.", "In our tests, two codes' Grüneisen parameters differed by up to 0.15 for lines above 170 cm⁻¹, and mostly by up to 0.4 for those from 90 to 150, and none under 90 was compared. For a line near 90 cm⁻¹ that pressure softens fast, they were −5.9 and −4.4.", "Polar modes are taken at their transverse frequencies.", "The values leave out spin–orbit coupling.", "The remaining notes are on the crystal's structure and ground state.", "The gap in r²SCAN is typically 20 to 30% too narrow, by our tests."], "structure": {"origin_choice": 2, "cell": {"a": 3.577, "c": 5.202}, "sites": [["Hf", "2a", 0.75, 0.25, 0.75], ["O", "4d", 0.25, 0.25, 0.0539]], "relaxed_in": "r²SCAN", "starting_structure": "a calculated one from the Materials Project"}, "values": {"highest_mode_slope_cm-1_per_GPa": 3.0, "highest_mode_gruneisen_parameter": 0.87, "least_gruneisen_parameter_of_modes_from_50_cm-1": -1.48, "modes": [{"frequency_cm-1": 59, "symmetry": "Eu", "allowed_in": "infrared", "gruneisen_parameter": 27.2, "slope_cm-1_per_GPa": 8.3, "kinetic_energy_and_motion": "O 92%"}, {"frequency_cm-1": 102, "symmetry": "Eg", "allowed_in": "Raman", "gruneisen_parameter": 2.7, "slope_cm-1_per_GPa": 1.4, "kinetic_energy_and_motion": "Hf 98%"}, {"frequency_cm-1": 222, "symmetry": "B1g", "allowed_in": "Raman", "gruneisen_parameter": 2.45, "slope_cm-1_per_GPa": 2.8, "kinetic_energy_and_motion": "Hf 96%"}, {"frequency_cm-1": 314, "symmetry": "A1g", "allowed_in": "Raman", "gruneisen_parameter": -1.48, "slope_cm-1_per_GPa": -2.4, "kinetic_energy_and_motion": "O 100%"}, {"frequency_cm-1": 319, "symmetry": "A2u", "allowed_in": "infrared", "gruneisen_parameter": 1.05, "slope_cm-1_per_GPa": 1.7, "kinetic_energy_and_motion": "O 85%, Hf 15%; stretches Hf–O"}, {"frequency_cm-1": 447, "symmetry": "Eg", "allowed_in": "Raman", "gruneisen_parameter": 2.06, "slope_cm-1_per_GPa": 4.7, "kinetic_energy_and_motion": "O 99%"}, {"frequency_cm-1": 465, "symmetry": "Eu", "allowed_in": "infrared", "gruneisen_parameter": 0.53, "slope_cm-1_per_GPa": 1.3, "kinetic_energy_and_motion": "O 93%; stretches Hf–O"}, {"frequency_cm-1": 604, "symmetry": "B1g", "allowed_in": "Raman", "gruneisen_parameter": 1.06, "slope_cm-1_per_GPa": 3.3, "kinetic_energy_and_motion": "O 96%"}, {"frequency_cm-1": 662, "symmetry": "B2u", "allowed_in": "neither Raman nor infrared", "gruneisen_parameter": 1.41, "slope_cm-1_per_GPa": 4.8, "kinetic_energy_and_motion": "O 100%"}, {"frequency_cm-1": 676, "symmetry": "Eg", "allowed_in": "Raman", "gruneisen_parameter": 0.87, "slope_cm-1_per_GPa": 3.0, "kinetic_energy_and_motion": "O 99%; stretches Hf–O"}], "bulk_modulus_GPa": 194, "percent_change_of_axes_for_1_percent_of_volume": {"a": 0.24, "c": 0.51}}, "measured": ["Measured on HfO2 (PbCl2 type, Pnma): bulk modulus 340 GPa."], "ground_state": {"method": "r²SCAN", "program": "dft", "energy_above_hull_meV_per_atom": 48, "magnetic_order": "none"}, "notes_on_the_results": {"notes": ["A separate calculation of its harmonic spectrum, by frozen waves, found no imaginary mode at its own wavevectors.", "The remaining notes are on the crystal's structure and ground state.", "The crystal lies 48 meV per atom above another structure of this formula, a measured one (COD 1528988) in space group P2_1/c."]}, "run_times": {"this_property": ["r²SCAN relaxation in a fixed cell, 5 runs (6 atoms, 576 k-points): from 7 s (1 step) to 17 s (4 steps) on 4 vCPUs (AMD EPYC), summing to 60 s.", "r²SCAN DFPT Γ-point phonons with their ground state, 3 runs (6 atoms, 150 k-points): 46 to 62 s each on 4 vCPUs (AMD EPYC), summing to 2.6 min.", "Together these used 14 vCPU-minutes."]}}